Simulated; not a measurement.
{"formula": "BaMo2TeO9", "space_group": "P2_1", "property": "relaxed structure and formation energy", "method": {"name": "r²SCAN", "program": "dft", "known_error": "On oxides and halides in our tests, it missed measured formation enthalpies by 0.07 eV per atom and volumes by 1% on average. Its competing phases and elements may have used any of our builds. Put on one zero, their energies agreed within 0.13 meV per atom in nine of ten, but about one magnetic run in fifty ended in another state."}, "notes": ["A learned potential took the relaxation's first steps, and DFT finished it. No distortion of lower symmetry was looked for, except any that an order of spins or orbitals brings, so the crystal may be unstable against one.", "The values with spin–orbit coupling rest on a further run, with no atom moved. All the others leave it out.", "The hull is built from a list of measured and predicted phases of these elements, in the same method. Most of those were relaxed by a learned potential and then loosely by DFT, which in a few left the potential's cell as it was.", "In our tests the cohesive energies of 22 transition metals missed by 0.4 eV per atom on average, and a compound carries its elements' errors in proportion.", "A label such as Mo1 counts that element's sites, in the structure's order.", "The formation energy is relative to bcc Ba, bcc Mo, trigonal Te and O₂ molecules.", "In a wide-gap oxide of Ti, V, Nb, Ta, Mo or W, the gap in r²SCAN is typically 0 to 15% below the measured edge of absorption, by our tests."], "values": {"formation_energy_eV_per_atom": -2.154, "energy_above_hull_meV_per_atom": 4, "cohesive_energy_eV_per_atom": 5.32, "band_gap_eV": 3.14, "gap_is_direct": false, "least_direct_gap_eV": 3.19, "density_g_per_cm3": 5.41, "volume_Å3_per_atom": 14.19, "magnetic_order": "none", "formation_energy_with_spin_orbit_eV_per_atom": -2.149, "band_gap_with_spin_orbit_eV": 3.12, "least_direct_gap_with_spin_orbit_eV": 3.17, "dimensions_of_bonding": 3, "is_polar": true, "nearest_neighbours_Å": {"Mo–O": 1.72, "Te–O": 1.87, "Ba–O": 2.73}, "neighbours": {"Ba": "11 O at 2.73 to 3.23 Å [1 more O at 3.63 Å]", "Mo1": "6 O at 1.74 to 2.27 Å [MoO₆ octahedron, uneven bonds, angles 75 to 103°]", "Mo2": "6 O (3 at 1.72 to 1.84 and 3 at 2.11 to 2.20 Å) [MoO₆ octahedron, uneven bonds, angles 71 to 104°]", "Te": "4 O (3 at 1.87 to 1.97 and 1 at 2.29 Å)", "O1": "1 Mo at 1.83 Å, 1 Te at 2.29 Å (Mo–O–Te 106°) and 2 Ba at 2.86 and 3.12 Å", "O2": "1 Te at 1.87 Å, 1 Mo at 2.16 Å (Te–O–Mo 122°) and 1 Ba at 2.74 Å", "O3 and O4": "1 Te at 1.93 to 1.97 Å and 2 Mo at 2.11 to 2.27 Å", "O5 and O9": "1 Mo at 1.74 to 1.75 Å and 2 Ba at 2.73 to 2.99 Å", "O6": "1 Mo at 1.74 Å and 3 Ba (1 at 2.81, 1 at 3.22 and 1 at 3.23 Å)", "O7": "2 Mo at 1.84 and 2.03 Å (132° apart)", "O8": "1 Mo at 1.72 Å and 1 Ba at 2.78 Å"}, "shortest_distances_of_other_pairs_Å": {"Mo–Mo": 3.52, "Ba–Mo": 3.8}, "lowest_mixture_of_other_formulas": [{"formula": "BaMoO4", "space_group": "I4_1/a", "share_of_atoms": 0.462, "formation_energy_eV_per_atom": -2.761, "structure_is_from": "the Materials Project"}, {"formula": "MoTe2O7", "space_group": "P2_1/c", "share_of_atoms": 0.385, "formation_energy_eV_per_atom": -1.471, "structure_is_from": "the Materials Project"}, {"formula": "MoO3", "space_group": "P2_1/c", "share_of_atoms": 0.154, "formation_energy_eV_per_atom": -2.069, "structure_is_from": "the Materials Project"}], "energy_above_that_mixture_meV_per_atom": 4}, "measured": ["Measured at an unlisted temperature: a = 5.535 Å, b = 7.456 Å, c = 8.834 Å and β = 90.90° (Zhang et al., Crystal Growth & Design, 2007; COD 4503206). The relaxed volume is 1.2% larger. In the measured cell, the relaxed fractional coordinates put every atom within 0.06 Å of its measured place.", "Measured: volume 14.07 Å³/atom (293 K, diffraction).", "Measured: volume 14.02 Å³/atom (293 K, diffraction)."], "structure": {"cell": {"a": 5.566, "b": 7.488, "c": 8.852, "beta": 90.74}, "sites": [["Ba", "2a", 0.2221, 0, 0.4333], ["Mo", "2a", 0.2759, 0.5273, 0.2719], ["Mo", "2a", 0.2893, 0.7065, 0.8254], ["Te", "2a", 0.1168, 0.2682, 0.9227], ["O", "2a", 0.0029, 0.1492, 0.6947], ["O", "2a", 0.0393, 0.4864, 0.8312], ["O", "2a", 0.0484, 0.3492, 0.1289], ["O", "2a", 0.2103, 0.6868, 0.0578], ["O", "2a", 0.211, 0.7237, 0.6343], ["O", "2a", 0.2737, 0.3727, 0.4183], ["O", "2a", 0.4716, 0.9081, 0.8566], ["O", "2a", 0.4844, 0.0495, 0.171], ["O", "2a", 0.4823, 0.6845, 0.3363]], "relaxed_in": "r²SCAN", "before_relaxation": {"source": "a measured one from the Crystallography Open Database", "space_group": "P2_1", "cell": {"a": 5.535, "b": 7.456, "c": 8.834, "beta": 90.9}, "sites": [["Ba", "2a", 0.2222, 0, 0.4328], ["Mo", "2a", 0.2743, 0.5307, 0.2723], ["Mo", "2a", 0.2922, 0.7066, 0.8259], ["Te", "2a", 0.1182, 0.2701, 0.9258], ["O", "2a", 0.0038, 0.1507, 0.6895], ["O", "2a", 0.0395, 0.4873, 0.8326], ["O", "2a", 0.0472, 0.3501, 0.1309], ["O", "2a", 0.2101, 0.6868, 0.0608], ["O", "2a", 0.2203, 0.7206, 0.6337], ["O", "2a", 0.2773, 0.3737, 0.418], ["O", "2a", 0.4716, 0.9086, 0.8596], ["O", "2a", 0.4806, 0.0492, 0.1666], ["O", "2a", 0.4848, 0.6871, 0.3356]]}}, "notes_on_the_results": {"notes": ["Through its 11 O, Ba shares faces with 2 Ba, edges with 2 Ba, 4 Mo and 1 Te, and corners with 2 Ba, 3 Mo and 1 Te. Through its 6 O, Mo1 shares edges with 3 Ba and 1 Te, and corners with 1 Ba, 3 Mo (Mo–O–Mo 132 to 145°) and 1 Te. Through its 6 O, Mo2 shares edges with 1 Ba and 1 Te, and corners with 2 Ba, 3 Mo (Mo–O–Mo 132 to 145°) and 1 Te. Through its 4 O, Te shares edges with 1 Ba and 2 Mo, and corners with 1 Ba and 2 Mo.", "The MoO₃ in the mixture lies 28 meV per atom below a measured form, which is in space group Pnma (COD 9014987).", "Another structure of this formula, in space group Pca2_1, lies 1 meV per atom below the crystal, which counts as a tie, and its volume is about 2% larger.", "The relaxed crystal is itself among the listed phases, one from the Materials Project, and the Materials Project or the COD lists a sample in its space group.", "No moments survive from a start with parallel spins.", "The band gap is indirect, from a point near k = (0.27, 0, −0.06) to a point near k = (0.05, 0, 0.2). The least direct gap lies at a point near k = (0.14, 0, 0.12). Here k is in the reciprocal axes of the conventional cell."]}, "run_times": {"relaxation_and_ground_state": ["The learned potential PET-MAD, first guess at the structure, which DFT may not use (26 atoms): 17 s on 4 vCPUs (Intel Xeon).", "r²SCAN single point, 2 runs (26 atoms, 24 k-points): 24 s and 42 s (spin-polarised) on 4 vCPUs (AMD EPYC).", "r²SCAN single point (26 atoms, 112 k-points): 21 s on 16 vCPUs (AMD EPYC).", "r²SCAN relaxation (26 atoms, 24 k-points, 9 steps): 22 s on 16 vCPUs (AMD EPYC).", "r²SCAN single point with band energies, 3 runs (26 atoms, 24 k-points): from 12 s (bands at 20 k-points) to 27 s (bands at 71 k-points) on 16 vCPUs (AMD EPYC), summing to 59 s.", "r²SCAN+SOC single point with band energies (26 atoms, 24 k-points, bands at 16 k-points): 34 s on 16 vCPUs (AMD EPYC).", "Together these used 42 vCPU-minutes."]}}